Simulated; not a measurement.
{"property": "binding energies and charge levels of a defect pair", "host": "bixbyite Y₂O₃", "formula": "Y2O3", "space_group": "Ia-3", "defect": "Si on a site of Y next to a vacancy of O", "symbol": "Si_Y–v_O", "method": "The defects' values and the gaps are calculated by DFT, and not measured. The main ones are the hybrid HSE06's, with PBE0's and r²SCAN's beside them where those were obtained. The program is the DFT code, a plane-wave PAW code, at 420 eV, with one mean-value k-point in each supercell. In every functional the cell is held at r²SCAN's lattice, and the host's sites and the distances between them are r²SCAN's. At each charge r²SCAN relaxed many starts in the small cell (sites, bonds made or broken, spins and random moves), and the best of those in the main cell. HSE06 then relaxed the best few at the charges that might be stable, with further starts where a carrier might settle on one atom. PBE0, whose gap is wider, relaxed HSE06's lowest states again. Charged cells have Kumagai and Oba's correction (Phys. Rev. B 89, 195205), by our own code, with the static permittivity. Band edges are the perfect crystal's in the same functional, a hybrid's from a coarse mesh plus r²SCAN's change to a fine one, and they aren't shifted to the measured gap. As a check of the size, r²SCAN's lowest structures were relaxed again in the large cell. There is no spin–orbit coupling, dispersion term or vibrational energy. Each run's spin is collinear and fixed. Open shells with no net spin were tried only on dangling bonds in a covalent crystal, or where some moments had turned over by themselves. Holes on separate anions were mostly tried only with parallel spins, so their net spin is undecided.", "known_error": "Against 60 measured levels of pairs, most of them in Si and none a deep one in an oxide, this method's HSE06 missed by 0.09 eV on average and by at most 0.42, so close levels or spins may be in the wrong order, and 14 of the 60 came out metastable or at or beyond a band's edge. Against 18 measured binding energies HSE06 missed by 0.21 eV on average and by at most 0.74, nearly always binding too strongly. Other functionals' values weren't checked against measurements. Levels in wide-gap oxides and nitrides are probably less sure, since they move with the share of exact exchange. The large cell moved about 95% of r²SCAN's levels and bindings by 0.09 eV or less, though it tends to move a layered host's further. Searching 61 defects again, with three times the random moves, found a lower state in HSE06 for 5 of them, by 0.2 to 0.5 eV, and at 7 of 183 stable charges.", "definitions": "The two parts are nearest neighbours of their kinds of site, and an interstitial lies beside its partner or on an atom beside it. A binding energy is the separate parts' energy less the pair's, so it's positive where they attract. At a fixed charge the parts share it in the cheapest way that their counted states allow, which may leave a hole (h⁺) or an electron (e⁻) to the crystal. At a given Fermi level each has its own stable charge, and electrons come and go at that level. A neutral defect is the lowest of its neutral state and its charged ones with their carriers given to the crystal, at the band's edge or self-trapped. Each charge has the lowest sites, shape and spin that were found for it, so a level may join states on unlike sites. Levels are thermodynamic. Stable charges, structures and unlabelled values are HSE06's. A level at or just beyond an edge is of a localised state, and may lie inside the real gap, above all where HSE06's is too narrow. Another functional's values are for the same charges, from its own valence band, and may lie outside its own gap. They're left out where no such state was obtained in it, or its lowest isn't counted. A state isn't counted if a carrier has over 30% of its weight spread on the far half of the atoms, so shallow, hydrogen-like levels are missing, and such a donor or acceptor shows as charged across the gap. Nor is one in which the host breaks down at an extreme charge, by joining its anions with more holes than the parts bring or by further atoms leaving their sites, though most that have a milder charge's shape do count, as do most pairs with v_O at +2. Such states weren't searched in full. A state's energy is its cell's less the perfect cell's, with its electrons exchanged at the valence band's top and no reservoir for its atoms. Its nearest atoms are in Å from its middle. An atom's moment is the spin in its share of the cell, which can be a neighbour's dangling bond's. A small v is a vacancy.", "notes_with_values_in_HSE06_unless_they_name_another_method": ["Some of these results are doubtful; see the notes after them."], "band_gap_eV": {"HSE06": 5.66, "PBE0": 6.38, "r2SCAN": 4.68}, "binding_energies": {"at_fixed_charge": [{"reaction": "Si_Y(+1) + v_O(+2) → Si_Y–v_O(+3)", "binding_eV": {"HSE06": 0.83, "PBE0": 0.83, "r2SCAN": 0.82, "r2SCAN_in_the_large_cell": 0.75}}, {"reaction": "Si_Y(+1) + v_O(+1) → Si_Y–v_O(+2)", "binding_eV": {"HSE06": 0.51, "PBE0": 0.51, "r2SCAN": 0.52, "r2SCAN_in_the_large_cell": 0.5}}, {"reaction": "Si_Y(+1) + v_O(0) → Si_Y–v_O(+1)", "binding_eV": {"HSE06": 0.7, "PBE0": 0.7, "r2SCAN": 0.77, "r2SCAN_in_the_large_cell": 0.75}}, {"reaction": "Si_Y(-1) + v_O(0) → Si_Y–v_O(-1)", "binding_eV": {"HSE06": 0.94, "PBE0": 0.93, "r2SCAN": 1.04, "r2SCAN_in_the_large_cell": 1.04}}, {"reaction": "Si_Y(-2) + v_O(-1) → Si_Y–v_O(-3)", "binding_eV": {"HSE06": 1.58, "PBE0": 1.57, "r2SCAN": 1.57, "r2SCAN_in_the_large_cell": 1.56}}], "by_fermi_level_in_HSE06": [{"fermi_level": "the host's own trapped hole's", "reaction": "Si_Y(+2) + v_O(+2) + e⁻ → Si_Y–v_O(+3)", "doubt": "Undecided, since in HSE06 it would move by -0.4 eV with the rearranged states that aren't counted.", "binding_eV": {"HSE06": 0.27}}, {"fermi_level": "mid-gap", "reaction": "Si_Y(+1) + v_O(+2) → Si_Y–v_O(+3)", "binding_eV": {"HSE06": 0.83}}, {"fermi_level": "the conduction band's bottom", "reaction": "Si_Y(-2) + v_O(-1) → Si_Y–v_O(-3)", "binding_eV": {"HSE06": 1.58}}], "between_neutral_defects_in_HSE06": {"binding_eV": {"HSE06": 1.01}, "with_their_carriers_in_the_crystal": []}}, "stable_charges_in_HSE06": [3, 2, 1, -1, -3], "charge_transition_levels": [{"transition": "(+3/+2)", "above_valence_band_eV": {"HSE06": 3.37, "PBE0": 3.75, "r2SCAN": 2.56, "r2SCAN_in_the_large_cell": 2.56}, "below_conduction_band_in_HSE06_eV": 2.28}, {"transition": "(+2/+1)", "above_valence_band_eV": {"HSE06": 3.99, "PBE0": 4.38, "r2SCAN": 3.23, "r2SCAN_in_the_large_cell": 3.23}, "below_conduction_band_in_HSE06_eV": 1.67}, {"transition": "(+1/-1)", "above_valence_band_eV": {"HSE06": 4.54, "PBE0": 4.93, "r2SCAN": 3.79, "r2SCAN_in_the_large_cell": 3.8}, "below_conduction_band_in_HSE06_eV": 1.12}, {"transition": "(-1/-3)", "above_valence_band_eV": {"HSE06": 5.11, "PBE0": 5.5, "r2SCAN": 4.36, "r2SCAN_in_the_large_cell": 4.36}, "below_conduction_band_in_HSE06_eV": 0.55}], "levels_of_metastable_charges_between": [{"transition": "(+1/0)", "above_valence_band_eV": {"HSE06": 4.64, "r2SCAN": 3.85}, "below_conduction_band_in_HSE06_eV": 1.01}, {"transition": "(0/-1)", "above_valence_band_eV": {"HSE06": 4.43, "r2SCAN": 3.74}, "below_conduction_band_in_HSE06_eV": 1.23}, {"transition": "(-1/-2)", "above_valence_band_eV": {"HSE06": 5.24, "r2SCAN": 4.47}, "below_conduction_band_in_HSE06_eV": 0.42}, {"transition": "(-2/-3)", "above_valence_band_eV": {"HSE06": 4.98, "r2SCAN": 4.26}, "below_conduction_band_in_HSE06_eV": 0.68}], "parts_alone": {"Si_Y": {"stable_charges_in_HSE06": [2, 1, -1, -2], "charge_transition_levels": [{"transition": "(+2/+1)", "above_valence_band_eV": {"HSE06": 0.69, "PBE0": 1.07, "r2SCAN": 0.03, "r2SCAN_in_the_large_cell": 0.02}, "below_conduction_band_in_HSE06_eV": 4.97}, {"transition": "(+1/-1)", "above_valence_band_eV": {"HSE06": 4.66, "PBE0": 5.05, "r2SCAN": 3.93, "r2SCAN_in_the_large_cell": 3.94}, "below_conduction_band_in_HSE06_eV": 1.0}, {"transition": "(-1/-2)", "above_valence_band_eV": {"HSE06": 5.47, "PBE0": 5.86, "r2SCAN": 4.7, "r2SCAN_in_the_large_cell": 4.7}, "below_conduction_band_in_HSE06_eV": 0.19}], "levels_of_metastable_charges_between": [{"transition": "(+1/0)", "above_valence_band_eV": {"HSE06": 4.95, "PBE0": 5.34, "r2SCAN": 4.15, "r2SCAN_in_the_large_cell": 4.16}, "below_conduction_band_in_HSE06_eV": 0.71}, {"transition": "(0/-1)", "above_valence_band_eV": {"HSE06": 4.36, "PBE0": 4.76, "r2SCAN": 3.7, "r2SCAN_in_the_large_cell": 3.73}, "below_conduction_band_in_HSE06_eV": 1.3}]}, "v_O": {"stable_charges_in_HSE06": [2, 1, 0, -1], "charge_transition_levels": [{"transition": "(+2/+1)", "above_valence_band_eV": {"HSE06": 3.05, "PBE0": 3.42, "r2SCAN": 2.26, "r2SCAN_in_the_large_cell": 2.3}, "below_conduction_band_in_HSE06_eV": 2.61}, {"transition": "(+1/0)", "above_valence_band_eV": {"HSE06": 4.18, "PBE0": 4.56, "r2SCAN": 3.48, "r2SCAN_in_the_large_cell": 3.49}, "below_conduction_band_in_HSE06_eV": 1.47}, {"transition": "(0/-1)", "above_valence_band_eV": {"HSE06": 5.39, "PBE0": 5.78, "r2SCAN": 4.55, "r2SCAN_in_the_large_cell": 4.53}, "below_conduction_band_in_HSE06_eV": 0.27}], "levels_at_or_just_beyond_an_edge_in_HSE06": [{"transition": "(-1/-2)", "above_valence_band_eV": {"HSE06": 5.86, "PBE0": 6.26, "r2SCAN": 5.12, "r2SCAN_in_the_large_cell": 5.13}, "below_conduction_band_in_HSE06_eV": -0.2, "below_conduction_band_in_PBE0_eV": 0.12}]}}, "states": [{"method": "HSE06", "charge": 3, "stable_for_fermi_levels_eV": [0.0, 3.37], "net_spin_μB": 0, "structure": "One Si lies 0.35 Å from a 6-fold site of Y, with 4 O at 1.66 to 1.69 Å. A 4-fold site of O is empty, 2.44 Å from the Si. Of the host's other atoms, these have drawn apart: Y–O from 2.25 to 2.97 Å.", "energy_eV": {"HSE06": 3778.72}, "of_which_Kumagai_Oba_correction_eV": 0.647, "nearest_atoms": ["Si 0.79 -0.74 0.57", "O -0.14 0.36 1.41", "O 1.80 -1.61 1.57", "O -0.11 -1.67 -0.50", "O 1.82 0.19 -0.40", "Y -1.89 1.93 1.13", "Y -1.90 -0.88 -2.03", "Y 0.98 1.61 -2.08", "O -0.43 0.29 -3.25", "O -2.74 2.89 -0.59", "O -0.99 -2.48 2.20"], "next_state_found": {"method": "HSE06", "higher_by_eV": {"HSE06": 0.02}, "net_spin_μB": 0, "structure": "One Si lies 0.72 Å from a 6-fold site of Y, with 4 O at 1.65 to 1.68 Å. A 4-fold site of O is empty, 2.89 Å from the Si."}}, {"method": "HSE06", "charge": 2, "stable_for_fermi_levels_eV": [3.37, 3.99], "net_spin_μB": 1, "structure": "One Si lies 0.33 Å from a 6-fold site of Y, with 4 O at 1.68 to 1.69 Å. A 4-fold site of O is empty, 2.48 Å from the Si. Its largest moments, in μB, are 0.23 on Y, 0.22 on Y and 0.19 on Y.", "energy_eV": {"HSE06": 3782.095}, "of_which_Kumagai_Oba_correction_eV": 0.197, "nearest_atoms": ["Si 0.79 -0.73 0.61", "O -0.08 0.31 1.61", "O -0.10 -1.66 -0.46", "O 1.82 -1.65 1.58", "O 1.83 0.19 -0.36", "Y -1.85 1.89 0.97", "Y -1.88 -0.78 -2.01", "Y 0.86 1.59 -2.06", "O -0.44 0.27 -3.39", "O -1.00 -2.52 2.18", "O -2.87 3.02 -0.60"], "next_state_found": {"method": "HSE06", "higher_by_eV": {"HSE06": 0.26}, "net_spin_μB": 1, "structure": "One Si lies 0.72 Å from a 6-fold site of Y, with 4 O at 1.66 to 1.70 Å. A 4-fold site of O is empty, 2.89 Å from the Si. Its largest moments, in μB, are 0.26 on Y, 0.20 on Y and 0.16 on Y."}}, {"method": "HSE06", "charge": 1, "stable_for_fermi_levels_eV": [3.99, 4.54], "net_spin_μB": 0, "structure": "One Si lies 0.36 Å from a 6-fold site of Y, with 3 O at 1.73 to 1.74 Å. A 4-fold site of O is empty, 2.47 Å from the Si.", "energy_eV": {"HSE06": 3786.084}, "of_which_Kumagai_Oba_correction_eV": -0.009, "nearest_atoms": ["Si 0.58 -0.71 -0.83", "O 1.66 -1.65 0.13", "O 1.67 0.18 -1.83", "O -0.22 -1.77 -1.94", "Y 0.65 2.40 1.92", "Y -2.14 -0.81 1.88", "Y -2.11 1.99 -0.55", "O -0.68 3.45 0.38", "O -3.37 0.37 0.38", "O -1.25 1.10 -2.31", "O -1.26 -2.43 0.76", "O 1.68 0.73 2.90"], "next_state_found": {"method": "HSE06", "higher_by_eV": {"HSE06": 0.22}, "net_spin_μB": 0, "structure": "One Si lies 0.56 Å from a 6-fold site of Y, with 3 O at 1.72 to 1.77 Å. A 4-fold site of O is empty, 2.46 Å from the Si."}}, {"method": "HSE06", "charge": 0, "stable_for_fermi_levels_eV": null, "net_spin_μB": 1, "structure": "One Si lies between the sites, with 2 O at 1.68 Å. A 6-fold site of Y is empty, 1.17 Å from the Si. A 4-fold site of O is empty, 2.14 Å from the Si. The two empty sites are 2.27 Å apart. Its largest moments, in μB, are 0.41 on Si.", "energy_eV": {"HSE06": 3790.728}, "of_which_Kumagai_Oba_correction_eV": 0}, {"method": "HSE06", "charge": -1, "stable_for_fermi_levels_eV": [4.54, 5.11], "net_spin_μB": 0, "structure": "One Si lies between the sites, with 2 O at 1.72 to 1.73 Å and 2 Y at 2.95 to 2.99 Å. A 6-fold site of Y is empty, 1.27 Å from the Si. A 4-fold site of O is empty, 2.11 Å from the Si. The two empty sites are 2.27 Å apart.", "energy_eV": {"HSE06": 3795.16}, "of_which_Kumagai_Oba_correction_eV": 0.224, "nearest_atoms": ["Si 0.87 -0.02 -0.13", "O 1.46 -1.58 0.32", "O 1.43 0.23 -1.75", "Y 0.48 2.27 1.83", "Y -2.38 -0.81 1.88", "Y -2.36 1.95 -0.51", "O -1.05 -2.24 -2.62", "O -1.51 -2.41 0.72", "O -1.51 1.03 -2.23", "O -0.92 3.44 0.38", "O -3.67 0.36 0.41", "Y 2.95 -0.54 1.89", "Y 2.94 1.96 -0.99", "O 1.47 0.72 3.06"], "next_state_found": {"method": "HSE06", "higher_by_eV": {"HSE06": 0.16}, "net_spin_μB": 0, "structure": "One Si lies between the sites, with 2 O at 1.74 to 1.75 Å and 2 Y at 2.94 to 2.95 Å. A 6-fold site of Y is empty, 1.28 Å from the Si. A 4-fold site of O is empty, 1.91 Å from the Si. The two empty sites are 2.25 Å apart."}}, {"method": "HSE06", "charge": -2, "stable_for_fermi_levels_eV": null, "net_spin_μB": 1, "structure": "One Si lies between the sites, with 1 O at 1.75 Å and 2 Y at 2.87 to 3.01 Å. A 6-fold site of Y is empty, 1.43 Å from the Si. A 4-fold site of O is empty, 1.38 Å from the Si. The two empty sites are 2.25 Å apart. Its largest moments, in μB, are 0.62 on Si.", "energy_eV": {"HSE06": 3800.4}, "of_which_Kumagai_Oba_correction_eV": 0.679}, {"method": "HSE06", "charge": -3, "stable_for_fermi_levels_eV": [5.11, 5.66], "net_spin_μB": 0, "structure": "One Si lies between the sites, with 1 O at 1.77 Å and 4 Y at 2.82 to 2.97 Å. A 6-fold site of Y is empty, 1.70 Å from the Si. A 4-fold site of O is empty, 1.36 Å from the Si. The two empty sites are 2.25 Å apart.", "energy_eV": {"HSE06": 3805.381}, "of_which_Kumagai_Oba_correction_eV": 1.347, "nearest_atoms": ["Si 0.59 0.26 -0.28", "O 0.32 1.40 -1.60", "Y -0.85 -1.86 2.13", "Y 1.94 -2.26 -0.23", "Y 1.94 0.54 2.17", "O -2.61 -1.32 1.01", "O -2.19 -1.18 -2.36", "O -2.60 2.11 -1.90", "O -2.20 1.98 1.47", "O 0.85 -1.05 3.49", "O 0.41 -3.46 1.14", "O 3.34 -0.99 1.21", "Y 1.85 0.24 -2.95", "Y 1.84 2.93 -0.69"]}, {"method": "HSE06", "charge": -4, "stable_for_fermi_levels_eV": null, "net_spin_μB": 1, "structure": "One Si lies between the sites, with 1 O at 1.85 Å and 4 Y at 2.79 to 3.02 Å. A 6-fold site of Y is empty, 1.61 Å from the Si. A 4-fold site of O is empty, 1.34 Å from the Si. The two empty sites are 2.25 Å apart. Its largest moments, in μB, are 0.22 on Si, 0.20 on Y and 0.16 on Y.", "energy_eV": {"HSE06": 3811.135}, "of_which_Kumagai_Oba_correction_eV": 2.244}], "search": {"charges_tried": [-5, -4, -3, -2, -1, 0, 1, 2, 3], "r2SCAN_relaxations_in_the_small_cell": 470, "r2SCAN_relaxations_in_the_main_cell": 62, "HSE06_relaxations": 30}, "host_crystal": {"lattice": "relaxed in r²SCAN", "primitive_cell_Å": ["5.3046 5.3046 5.3046", "5.3046 -5.3046 -5.3046", "-5.3046 5.3046 -5.3046"], "atoms_Å": ["Y 0.0000 0.0000 0.0000", "Y 0.0000 5.3046 0.0000", "Y 0.0000 0.0000 -5.3046", "Y 5.3046 0.0000 0.0000", "Y -2.3069 5.3046 -2.6523", "Y 7.6115 0.0000 -2.6523", "Y 2.3069 0.0000 -2.6523", "Y 2.9977 5.3046 -2.6523", "Y 2.6523 2.9977 0.0000", "Y 2.6523 2.3069 -5.3046", "Y 7.9569 2.3069 0.0000", "Y -2.6523 2.9977 -5.3046", "Y 0.0000 2.6523 -7.6115", "Y 5.3046 2.6523 2.3069", "Y 5.3046 2.6523 -2.9977", "Y 0.0000 2.6523 -2.3069", "O 1.0434 1.4936 -3.9266", "O 4.2612 3.8110 -1.3780", "O -1.0434 3.8110 -3.9266", "O 6.3480 1.4936 -1.3780", "O 1.0434 9.1156 -1.3780", "O 4.2612 -3.8110 -3.9266", "O -1.0434 6.7981 -1.3780", "O 6.3480 -1.4936 -3.9266", "O 1.3780 6.3480 -3.8110", "O 3.9266 -1.0434 -1.4936", "O 1.3780 4.2612 -1.4936", "O 3.9266 1.0434 -3.8110", "O 3.9266 6.3480 3.8110", "O 1.3780 -1.0434 -9.1156", "O 3.9266 4.2612 1.4936", "O 1.3780 1.0434 -6.7981", "O 1.4936 6.6826 1.0434", "O 3.8110 -1.3780 -6.3480", "O 3.8110 6.6826 -1.0434", "O 1.4936 -1.3780 -4.2612", "O 3.8110 3.9266 -4.2612", "O 1.4936 1.3780 -1.0434", "O 1.4936 3.9266 -6.3480", "O 3.8110 1.3780 1.0434"], "static_permittivity_in_r2SCAN_xx_yy_zz": [12.8, 12.8, 12.8], "supercells": {"small": {"atoms": 80, "nearest_image_Å": 10.6}, "main": {"atoms": 160, "nearest_image_Å": 15, "matrix": [[-1, 1, 0], [0, -1, 1], [1, 2, 1]], "k_point": [-0.02, -0.23, -0.25]}, "large": {"atoms": 320, "nearest_image_Å": 18.4}}}, "notes_on_the_results": {"notes_with_values_in_HSE06_unless_they_name_another_method": ["Si_Y(-2) has more electrons than such parts usually hold, near the conduction band, so some may be the host's own.", "Si_Y(-5) has a state in which atoms of the host have left their sites, which isn't counted, whether the host or a guest holds the further electrons. It would lie under the more positive charges for a Fermi level above 5.64 eV.", "Si_Y(-3) has a state in which atoms of the host have left their sites, which isn't counted, whether the host or a guest holds the further electrons. It would lie under the more positive charges for a Fermi level above 5.55 eV.", "Si_Y(+3) has a state in which atoms of the host have joined or left their sites to take the further holes, which isn't counted. It would lie under the less positive charges for a Fermi level below 0.52 eV.", "In HSE06 the host traps a hole by itself, 0.13 eV from the band's edge, so a further one that a defect holds no more than 0.05 eV deeper isn't counted."]}, "run_times": ["search of many r²SCAN relaxations, four at a time, in the small cell, 14 runs (79 to 80 atoms): 1,114 to 1,772 s each on 16 vCPUs (AMD EPYC).", "r²SCAN relaxation, in the main cell, 71 runs: 56 to 314 s each on 8 vCPUs (AMD EPYC, Intel Xeon).", "HSE06 band edges, in the primitive cell (40 atoms): 18 s on 32 vCPUs (AMD EPYC).", "r²SCAN band edges, in the primitive cell, 2 runs (40 atoms): 7 to 10 s each on 32 vCPUs (AMD EPYC).", "HSE06 relaxation, in the main cell, 31 runs: 6 to 28 s each on one H100.", "r²SCAN relaxation, in the large cell, 7 runs: 5 to 14 s each on one H100.", "PBE0 relaxation, in the main cell, 7 runs: 6 to 10 s each on one H100.", "PBE0 band edges, in the primitive cell (40 atoms): 13 s on 32 vCPUs (AMD EPYC)."]}